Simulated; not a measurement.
{"formula": "BaAgAsSe3", "space_group": "C2/m", "property": "large polarons", "method": {"name": "r²SCAN+rVV10, by Fröhlich's model and Feynman's solution of it, from the band masses, the Born charges and the vibrations at Γ, with the response to a field in r²SCAN", "program": "dft", "known_error": "In our tests on six simple semiconductors and halides, the electrons' coupling lay within 20% of the value that follows from measurements in five (listed by Devreese, arXiv:cond-mat/0004497) and was half of it in CuCl (whose measured phonon we took from memory), and holes, edges of d or f bands and compounds of Pb, Bi or Po weren't tested."}, "notes": ["Spin–orbit coupling is left out. Where an edge is made of the levels of As or Se, other than s levels, it can change that carrier's mass severalfold, and the other values change with the mass.", "Masses are in electron masses, at the polar phonons' energy from each band edge, and α is the Fröhlich coupling. The model leaves out short-range forces, which can trap a carrier whatever its α.", "Here k is in the reciprocal vectors of the cell that is given.", "The remaining notes are on the crystal's structure and ground state.", "r²SCAN+rVV10 puts Cu's and Ag's filled d levels too high, so such a compound's gap is typically 0.6 to 1.1 eV too narrow, and can close."], "caution": "Some of these results are doubtful; see the notes after them.", "values": {"electron_frohlich_coupling": null, "electron_polaron_binding_meV": null, "electron_polaron_mass_m_e": null, "hole_frohlich_coupling": null, "hole_polaron_binding_meV": null, "hole_polaron_mass_m_e": null, "mean_longitudinal_polar_phonon_meV": null}, "structure": {"cell": {"a": 10.785, "b": 7.603, "c": 8.887, "beta": 113.32}, "sites": [["Ag", "4g", 0, 0.1934, 0], ["Ba", "4i", 0.2078, 0, 0.6751], ["As", "4i", 0.4098, 0, 0.32], ["Se", "4i", 0.239, 0, 0.0578], ["Se", "8j", 0.0462, 0.2474, 0.3066]], "relaxed_in": "r²SCAN+rVV10", "starting_structure": "a calculated one from the Alexandria database"}, "ground_state": {"method": "r²SCAN+rVV10", "program": "dft", "energy_above_hull_meV_per_atom": 78, "magnetic_order": "none"}, "notes_on_the_results": {"notes": ["A vibration at Γ is imaginary, at 29i cm⁻¹, so the crystal would distort. That vibration's kinetic energy is 51% Se, 39% Ba and 10% Ag.", "ε∞ is 7.67. What follows is for the undistorted crystal, and leaves out any vibration that stays imaginary with the long wave's own field. By the others, 1/ε∞ − 1/ε₀, as a mean over directions, is 0.0674. The longitudinal polar modes that screen most lie between 8 and 34 meV. One mean stands for them only roughly. Of all this, only ε∞ counts as a value.", "Electrons, at the zone-boundary point k = (1, 0, 0): the conductivity mass is 0.57, and α uses ⟨√m⟩² = 0.63. Summed over the polar modes, α is 1.68, and with a mean phonon of 15 meV the length √(ħ/2mω) is 20.3 Å. The polaron is bound by 25.1 meV, and its mass is 0.82. With the band's anisotropy, the coupling is taken to add to the polaron's mass as α = 1.92 would in a round band. By direction and band, the masses run from about 0.33 to 1.5 or more, so one mass stands for them only roughly. None of these numbers for the electrons counts as a value, since the crystal would distort.", "Holes, at the zone-boundary point k = (0, 0, 0.5): the conductivity mass is 1.1, and α uses ⟨√m⟩² = 1.2. Summed over the polar modes, α is 2.30, and with a mean phonon of 15 meV the length √(ħ/2mω) is 14.8 Å. The polaron is bound by 35.1 meV, and its mass is 1.8. With the band's anisotropy, the coupling is taken to add to the polaron's mass as α = 2.64 would in a round band. By direction and band, the masses run from about 0.61 to 2.9 or more, so one mass stands for them only roughly. None of these numbers for the holes counts as a value, since the crystal would distort, and since in r²SCAN+rVV10 another valley at a point near k = (0, 0.31, 0), or a flat stretch of the band, lies within 0.05 eV of their edge, and the model leaves that out.", "With so narrow a calculated gap, ε∞ and a light band's mass can be far off, and the polarons' values with them."]}, "run_times": {"this_property": ["r²SCAN+rVV10 finite-difference Γ-point phonons with their ground state, 2 runs (12 atoms): 3.8 min (75 k-points) and 11 min (288 k-points) on 16 vCPUs (Intel Xeon).", "r²SCAN DFPT permittivity and Born charges with their ground state (12 atoms, 75 k-points, further k-points of its own for the field's response): 88 s on 16 vCPUs (Intel Xeon).", "r²SCAN+rVV10 single point with band energies, 4 runs (12 atoms, 75 k-points): from 9 s (bands at 13 k-points) to 30 s (bands at 105 k-points) on 16 vCPUs (Intel Xeon), summing to 69 s.", "r²SCAN+rVV10 single point with band energies (12 atoms, 75 k-points, bands at 5 k-points): 26 s on 4 vCPUs (Intel Xeon).", "Together these used 4.7 vCPU-hours."]}}